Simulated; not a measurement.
{"formula": "Al2SnTe", "space_group": "I-42d", "property": "infrared spectrum", "method": {"name": "r²SCAN+rVV10, from the harmonic vibrations at Γ and the Born charges, with the response to a field in r²SCAN", "program": "dft", "known_error": "In our tests of r²SCAN on 200 measured infrared and Raman lines of 41 crystals, half of the frequencies were within 1.6% and nine in ten within 7%, soft ones worst, but no intensity was compared with a measurement."}, "notes": ["By symmetry, the optical modes are A1 + 3B1, seen in Raman spectra alone; 3B2 + 6E, seen in both Raman and infrared spectra; and 2A2, seen in neither.", "Only a few kinds of bond are examined in naming a mode's motion, so it may also stretch others.", "The lines are at their harmonic, transverse frequencies. Stability away from Γ wasn't calculated. Intensities are areas, averaged over directions and for a mole of the formula as it's written. A relative one has the largest as 100, and is null where symmetry forbids the line. Brackets give the direction of the field that is absorbed. Only the main shares of the kinetic energy are given.", "The values leave out spin–orbit coupling.", "The remaining notes are on the crystal's structure and ground state.", "The gap in r²SCAN+rVV10 is typically 20 to 30% too narrow, by our tests.", "With spin–orbit coupling a gap in r²SCAN+rVV10 is usually too narrow, so it needn't be nearer the real one than the gap without."], "structure": {"cell": {"a": 6.21, "c": 12.451}, "sites": [["Al", "8d", 0.2336, 0.25, 0.125], ["Sn", "4a", 0, 0, 0], ["Te", "4b", 0, 0, 0.5]], "relaxed_in": "r²SCAN+rVV10", "starting_structure": "a calculated one from the Alexandria database"}, "values": {"infrared_active_lines": 9, "strongest_line_cm-1": 279, "its_intensity_km_per_mol": 297, "total_intensity_km_per_mol": 929, "highest_polar_longitudinal_frequency_cm-1": 351, "lines": [{"frequency_cm-1": 61, "symmetry": "E (⊥ c)", "relative_intensity": 0, "raman_active": true, "kinetic_energy": "Sn 43%, Te 38%, Al 19%"}, {"frequency_cm-1": 84, "symmetry": "E (⊥ c)", "relative_intensity": 0, "raman_active": true, "kinetic_energy": "Sn 42%, Te 37%, Al 21%"}, {"frequency_cm-1": 86, "symmetry": "B2 (∥ c)", "relative_intensity": 1, "raman_active": true, "kinetic_energy": "Sn 45%, Te 42%"}, {"frequency_cm-1": 86, "symmetry": "B1", "relative_intensity": null, "raman_active": true, "kinetic_energy": "Te 44%, Sn 41%"}, {"frequency_cm-1": 125, "symmetry": "E (⊥ c)", "relative_intensity": 7, "raman_active": true, "kinetic_energy": "Te 55%, Sn 44%"}, {"frequency_cm-1": 135, "symmetry": "B1", "relative_intensity": null, "raman_active": true, "kinetic_energy": "Te 54%, Sn 43%"}, {"frequency_cm-1": 221, "symmetry": "E (⊥ c)", "relative_intensity": 47, "raman_active": true, "kinetic_energy": "Al 77%, Te 22%", "motion": "stretches Al–Te"}, {"frequency_cm-1": 229, "symmetry": "B2 (∥ c)", "relative_intensity": 57, "raman_active": true, "kinetic_energy": "Al 85%, Te 15%", "motion": "stretches Al–Te"}, {"frequency_cm-1": 272, "symmetry": "A2", "relative_intensity": null, "raman_active": false, "kinetic_energy": "Al 100%", "motion": "stretches Al–Te"}, {"frequency_cm-1": 276, "symmetry": "B1", "relative_intensity": null, "raman_active": true, "kinetic_energy": "Al 82%, Sn 16%", "motion": "stretches Al–Te"}, {"frequency_cm-1": 278, "symmetry": "A1", "relative_intensity": null, "raman_active": true, "kinetic_energy": "Al 100%", "motion": "stretches Al–Te"}, {"frequency_cm-1": 279, "symmetry": "E (⊥ c)", "relative_intensity": 100, "raman_active": true, "kinetic_energy": "Al 80%, Sn 15%", "motion": "stretches Al–Te"}, {"frequency_cm-1": 331, "symmetry": "E (⊥ c)", "relative_intensity": 59, "raman_active": true, "kinetic_energy": "Al 83%, Sn 16%"}, {"frequency_cm-1": 340, "symmetry": "A2", "relative_intensity": null, "raman_active": false, "kinetic_energy": "Al 100%"}, {"frequency_cm-1": 344, "symmetry": "B2 (∥ c)", "relative_intensity": 42, "raman_active": true, "kinetic_energy": "Al 84%, Sn 16%"}]}, "ground_state": {"method": "r²SCAN+rVV10", "program": "dft", "energy_above_hull_meV_per_atom": 82, "magnetic_order": "none"}, "notes_on_the_results": {"notes": ["The Born charges, as means over directions and each element's atoms, are 1.85 for Al, −1.17 for Sn and −2.53 for Te."]}, "run_times": {"this_property": ["r²SCAN+rVV10 finite-difference Γ-point phonons with their ground state (8 atoms, 5×5×5 k-mesh): 61 s on 16 vCPUs (AMD EPYC).", "r²SCAN DFPT permittivity and Born charges with their ground state (8 atoms, 5×5×5 k-mesh, 9×9×9 k-mesh for the density and further k-points of its own for the field's response): 3.1 min on 4 vCPUs (Intel Xeon Platinum 8259CL).", "Together these used 29 vCPU-minutes."]}}